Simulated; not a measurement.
{"material": "amorphous SiO₂/largely crystalline HfO₂ with an oxide layer of 50% Al and 50% Hg", "family": "dipole layers between amorphous silica and largely crystalline hafnia", "design": {"dopant": "Hg", "codopant": "Al", "share": 50}, "added_cations_1e14_per_cm2": {"Al": 3.63, "Hg": 3.63}, "method": "Learned potentials made this structure. NEP89 quenched the two films, and PET-MAD relaxed them, and then, with every mass set to 25 u, melted the middle of the stack at 5000 K, held it at 3200 K for 4.5 ps, cooled it to 1400 K in 9 ps and then to 100 K, and relaxed it. r²SCAN at 500 eV (PAW, Γ point, dipole correction) then relaxed it for up to 12 steps, towards 0.12 eV/Å. Atoms tagged 0 stayed where the potentials put them, and those tagged 2 moved as one body. The undoped stacks' and crystalline oxides' values were calculated beforehand in the DFT code, with the same PAW files. A threshold shift is the vacuum step of a blank, which is the same stack with a layer of HfO₂, less this stack's.", "check_against_measurements": "This method missed its check: for six elements, differences between mean shifts were 0.32 V off, where 0.25 was allowed and predicting no change gives 0.44. That supports a large change's direction, and not its size. The other quantities are unchecked. Measured with Al alone, in other stacks: +40 mV for each 10¹⁴/cm² (Suarez-Segovia et al., IEEE Electron Device Letters), and +0.12 V for 0.56 nm of its oxide (Zheng et al., IEEE Transactions on Electron Devices, 2022). No measured shift was compared for Hg.", "limits": "There is no silicon channel, gate metal or fixed charge, and the layer was put at the interface by hand. The potentials have no explicit long-range electrostatics. PET-MAD's energies favour large dipoles more than r²SCAN's do, so it probably exaggerates differences between layers. The slab's free faces can set its gap. The melt's height is fixed by an assumed volume for each oxide, which the added thickness mostly repeats.", "note": "This is one small glass. Its step scatters from glass to glass by 0.6 to 1.2 V, depending on the layer, so only the mean of many is a prediction. A state's shares are as the DFT code divides it among the atoms, and another division would give other shares.", "zero_of_the_shifts": "The blank only adds HfO₂ to HfO₂, which should shift nothing, yet its vacuum step lies 0.26 ± 0.05 V from that of the stack with no layer, for an unknown cause. So the zero of these shifts is unsure by about that much, and those from the blank were mostly more negative than the measured ones.", "threshold_shift_of_all_cells_V": {"mean": -0.323, "standard_error": 0.075, "cells": 103, "mean_from_the_stack_with_no_layer": -0.052}, "r2SCAN": {"vacuum_step_hafnia_less_silica_eV": -1.005, "slab_gap_eV": 1.837, "highest_filled_state_shares": {"O": 0.95, "Si": 0.0, "Hf": 0.05, "Hg": 0.0, "Al": 0.0}, "lowest_empty_state_shares": {"O": 0.95, "Si": 0.0, "Hf": 0.04, "Hg": 0.0, "Al": 0.0}, "threshold_shift_V": -0.334, "largest_force_left_eV_per_angstrom": 2.299, "dopants": {"Al": {"effective_coordination_number": 4.17, "oxygen_bond_angstrom": 1.777, "share_of_its_oxygens_on_Si": 0.2, "share_of_its_oxygens_on_Hf": 0.67}, "Hg": {"effective_coordination_number": 3.97, "oxygen_bond_angstrom": 2.446, "share_of_its_oxygens_on_Si": 0.75, "share_of_its_oxygens_on_Hf": 0.31}}, "Si_O_Si_bridges": 42, "oxygens_on_one_Si": 12, "O_O_bonds": 1}, "structure_from_the_learned_potentials": {"cell_angstrom": [10.5, 10.5, 29.0], "elements": "O Si O O O O Si O O O Si O O O Si O O Si O Si O Si O O O Si O Si Si O Si Si O O O O Si O O O O O Si O O O O O Si Si Si Si O O O O O O O O Si O O Si Si Si O O Si O Si O Hf O O O Hf Hf Hf O O O Hf Hf O O O Hf Hf O O Hf O O O O Hf O O Hf Hf Hf O O O O O O Hf O Hf O O O O O Hf O Hf Hf O Hf O Hf O O O O O O Hf O Hf O O O O O Hf Hf O O O O Hg Hg Al Al Hg O O O Al Hg O O O O Al O O O", "tags": "101011110110010110111010100010111101110000100001001010100100000101101100222222211122122112121111122112221122211121212121212121212211221212111211111111111111111111", "positions_angstrom": [[4.9, 3.806, 18.207], [9.276, 6.598, 8.878], [1.346, 10.228, 10.504], [2.996, 5.014, 5.161], [6.502, 1.628, 11.131], [7.924, 8.026, 12.172], [9.623, 4.203, 12.786], [10.179, 10.425, 12.65], [1.563, 6.036, 6.892], [8.688, 6.306, 10.341], [0.082, 0.578, 11.204], [9.256, 2.443, 7.445], [2.486, 1.594, 8.885], [6.039, 9.614, 13.044], [8.118, 1.306, 7.334], [9.134, 0.723, 10.47], [3.989, 5.7, 12.087], [5.619, 5.34, 8.432], [3.84, 0.745, 11.092], [2.799, 0.348, 9.926], [9.654, 8.92, 14.914], [3.418, 9.474, 7.415], [7.224, 4.608, 16.649], [8.483, 7.932, 8.359], [5.423, 7.765, 11.249], [4.455, 5.193, 5.863], [5.246, 6.572, 5.501], [1.819, 4.564, 6.228], [6.55, 8.835, 11.769], [4.248, 5.209, 7.521], [3.324, 4.208, 11.892], [0.803, 3.49, 10.383], [8.336, 3.244, 13.031], [10.068, 4.146, 11.207], [0.328, 7.123, 8.824], [6.738, 5.698, 12.101], [9.607, 10.446, 14.218], [2.156, 4.291, 10.748], [0.644, 3.569, 8.732], [4.739, 2.2, 7.578], [10.146, 8.079, 6.45], [4.772, 8.794, 6.839], [8.162, 6.466, 11.873], [6.522, 4.073, 7.912], [7.016, 1.912, 6.3], [3.622, 9.763, 9.017], [6.17, 6.789, 7.959], [6.958, 9.716, 10.466], [5.922, 2.996, 6.821], [5.887, 7.631, 6.586], [7.499, 0.72, 10.249], [8.675, 8.676, 6.934], [7.443, 8.926, 18.621], [8.685, 10.321, 6.982], [0.816, 2.026, 11.113], [0.257, 4.085, 6.125], [2.465, 3.141, 6.749], [9.201, 5.811, 12.919], [2.119, 8.528, 7.268], [7.323, 1.287, 8.749], [10.026, 3.853, 7.578], [3.101, 0.407, 6.682], [5.366, 3.873, 5.562], [5.358, 6.162, 11.383], [0.922, 7.451, 7.331], [4.983, 1.764, 11.724], [4.473, 3.239, 11.311], [9.201, 5.213, 7.979], [7.981, 4.457, 18.115], [5.346, 5.395, 9.968], [3.167, 1.871, 7.43], [7.318, 8.254, 6.096], [9.783, 2.452, 22.31], [8.428, 9.456, 23.77], [3.178, 5.952, 23.78], [8.428, 5.951, 23.772], [9.796, 5.95, 22.303], [7.127, 4.199, 23.409], [9.796, 9.453, 22.301], [4.414, 6.002, 20.289], [6.242, 9.948, 16.514], [2.031, 2.841, 19.425], [1.881, 7.701, 23.41], [7.133, 7.702, 23.401], [1.516, 8.045, 19.214], [8.37, 0.716, 21.82], [5.978, 2.454, 23.838], [4.421, 3.075, 16.427], [3.416, 7.624, 19.437], [3.12, 4.194, 21.829], [3.542, 9.333, 17.923], [1.874, 0.704, 23.417], [4.494, 1.27, 18.11], [3.349, 5.998, 17.945], [6.713, 0.802, 19.357], [7.21, 7.434, 16.092], [5.89, 0.367, 14.617], [0.726, 2.452, 23.839], [5.649, 4.199, 22.025], [3.422, 4.405, 19.588], [0.233, 4.136, 19.638], [4.544, 5.952, 22.307], [0.4, 4.199, 22.027], [5.988, 5.957, 23.83], [7.457, 5.96, 18.638], [9.783, 2.327, 20.174], [3.132, 7.704, 21.826], [5.648, 0.706, 22.025], [4.532, 2.453, 22.317], [1.722, 5.377, 19.745], [3.013, 0.998, 19.598], [3.903, 10.335, 15.161], [5.989, 9.45, 23.831], [5.313, 7.689, 18.443], [5.659, 7.703, 22.013], [2.502, 3.041, 15.89], [7.127, 0.705, 23.409], [5.032, 1.617, 13.301], [4.543, 9.454, 22.309], [8.737, 0.698, 19.516], [3.17, 2.455, 23.798], [8.698, 7.524, 19.489], [8.371, 4.193, 21.821], [5.919, 6.387, 17.042], [0.737, 5.955, 23.834], [4.286, 9.583, 20.188], [3.177, 9.455, 23.781], [9.696, 5.905, 20.21], [0.4, 0.706, 22.026], [3.119, 0.716, 21.831], [0.671, 9.269, 17.988], [5.932, 2.123, 15.681], [1.875, 4.199, 23.416], [8.42, 2.454, 23.789], [4.663, 4.982, 15.83], [0.411, 7.702, 22.017], [9.587, 4.304, 18.019], [8.383, 7.704, 21.816], [5.554, 9.768, 18.457], [8.152, 9.129, 16.583], [9.554, 9.418, 20.148], [0.736, 9.449, 23.833], [4.208, 7.493, 15.866], [9.332, 0.074, 17.677], [2.045, 0.727, 14.893], [0.504, 7.31, 14.836], [1.749, 4.032, 14.627], [3.278, 6.053, 16.194], [7.675, 3.72, 14.864], [4.502, 2.522, 20.278], [1.641, 8.921, 16.235], [0.179, 3.95, 13.942], [3.418, 8.997, 16.224], [1.38, 7.549, 11.996], [9.592, 7.901, 17.709], [1.334, 0.37, 18.92], [7.374, 3.166, 18.865], [0.053, 1.043, 14.933], [5.792, 2.358, 19.025], [2.793, 3.729, 13.292], [1.829, 5.717, 15.265], [8.054, 0.197, 14.686]]}, "structure_after_r2SCAN": {"cell_angstrom": [10.5, 10.5, 29.0], "elements": "O Si O O O O Si O O O Si O O O Si O O Si O Si O Si O O O Si O Si Si O Si Si O O O O Si O O O O O Si O O O O O Si Si Si Si O O O O O O O O Si O O Si Si Si O O Si O Si O Hf O O O Hf Hf Hf O O O Hf Hf O O O Hf Hf O O Hf O O O O Hf O O Hf Hf Hf O O O O O O Hf O Hf O O O O O Hf O Hf Hf O Hf O Hf O O O O O O Hf O Hf O O O O O Hf Hf O O O O Hg Hg Al Al Hg O O O Al Hg O O O O Al O O O", "tags": "101011110110010110111010100010111101110000100001001010100100000101101100222222211122122112121111122112221122211121212121212121212211221212111211111111111111111111", "positions_angstrom": [[5.64, 3.838, 17.91], [9.276, 6.598, 8.878], [1.464, 10.33, 10.508], [2.996, 5.014, 5.161], [6.712, 1.515, 11.223], [7.994, 7.986, 12.094], [10.104, 4.429, 12.779], [10.355, 10.451, 12.532], [1.563, 6.036, 6.892], [8.739, 6.221, 10.336], [0.148, 0.64, 11.101], [9.256, 2.443, 7.445], [2.486, 1.594, 8.885], [6.229, 9.656, 12.941], [8.118, 1.306, 7.334], [9.218, 0.569, 10.342], [4.044, 5.645, 12.119], [5.619, 5.34, 8.432], [3.977, 0.84, 11.065], [2.906, 0.398, 9.925], [10.207, 9.047, 14.855], [3.418, 9.474, 7.415], [7.974, 4.573, 16.415], [8.483, 7.932, 8.359], [5.462, 7.746, 11.294], [4.455, 5.193, 5.863], [5.246, 6.572, 5.501], [1.819, 4.564, 6.228], [6.641, 8.796, 11.681], [4.248, 5.209, 7.521], [3.524, 4.116, 11.765], [1.059, 3.567, 10.314], [9.08, 3.154, 12.775], [10.834, 4.638, 11.316], [0.328, 7.123, 8.824], [6.8, 5.648, 12.075], [10.031, 10.536, 14.11], [2.612, 4.004, 10.412], [0.644, 3.569, 8.732], [4.739, 2.2, 7.578], [10.146, 8.079, 6.45], [4.772, 8.794, 6.839], [8.22, 6.416, 11.862], [6.522, 4.073, 7.912], [7.016, 1.912, 6.3], [3.622, 9.763, 9.017], [6.17, 6.789, 7.959], [6.983, 9.65, 10.352], [5.922, 2.996, 6.821], [5.887, 7.631, 6.586], [7.589, 0.637, 10.197], [8.675, 8.676, 6.934], [7.734, 8.626, 18.508], [8.685, 10.321, 6.982], [0.67, 2.162, 11.036], [0.257, 4.085, 6.125], [2.465, 3.141, 6.749], [9.266, 5.854, 12.928], [2.119, 8.528, 7.268], [7.323, 1.287, 8.749], [10.026, 3.853, 7.578], [3.101, 0.407, 6.682], [5.366, 3.873, 5.562], [5.404, 6.14, 11.404], [0.922, 7.451, 7.331], [5.187, 1.75, 11.759], [4.856, 3.28, 11.408], [9.201, 5.213, 7.979], [8.742, 4.412, 17.873], [5.317, 5.438, 9.961], [3.167, 1.871, 7.43], [7.318, 8.254, 6.096], [10.532, 2.581, 22.06], [9.178, 9.585, 23.52], [3.927, 6.081, 23.53], [9.177, 6.081, 23.521], [10.545, 6.08, 22.053], [7.876, 4.328, 23.159], [10.545, 9.582, 22.051], [5.179, 6.146, 20.022], [6.781, 9.936, 16.333], [2.762, 3.001, 19.265], [2.63, 7.831, 23.16], [7.882, 7.832, 23.151], [2.037, 8.192, 19.072], [9.119, 0.845, 21.57], [6.728, 2.583, 23.588], [4.977, 3.081, 16.173], [3.885, 7.665, 19.267], [3.869, 4.324, 21.579], [4.266, 8.975, 17.693], [2.623, 0.833, 23.167], [5.058, 1.304, 17.893], [4.485, 6.25, 17.608], [7.343, 0.797, 19.096], [7.815, 7.399, 15.856], [6.302, 0.36, 14.499], [1.475, 2.581, 23.589], [6.398, 4.329, 21.775], [4.273, 4.508, 19.386], [1.063, 4.296, 19.416], [5.293, 6.082, 22.057], [1.149, 4.329, 21.777], [6.737, 6.086, 23.58], [8.149, 5.876, 18.444], [10.565, 2.49, 19.921], [3.881, 7.833, 21.575], [6.397, 0.835, 21.775], [5.281, 2.583, 22.066], [2.613, 5.58, 19.292], [3.608, 1.173, 19.45], [4.345, 10.49, 15.227], [6.738, 9.58, 23.581], [6.277, 7.869, 18.149], [6.408, 7.833, 21.763], [3.051, 3.12, 15.704], [7.876, 0.834, 23.158], [5.22, 1.61, 13.35], [5.292, 9.583, 22.059], [9.36, 0.966, 19.351], [3.919, 2.584, 23.548], [9.361, 7.506, 19.363], [9.12, 4.322, 21.571], [6.667, 6.198, 16.807], [1.486, 6.085, 23.584], [4.863, 9.668, 19.918], [3.926, 9.584, 23.531], [10.51, 6.037, 19.946], [1.149, 0.836, 21.776], [3.868, 0.845, 21.58], [1.159, 9.377, 17.827], [6.55, 2.142, 15.54], [2.624, 4.328, 23.166], [9.169, 2.583, 23.539], [5.37, 4.954, 15.538], [1.16, 7.832, 21.766], [10.352, 4.349, 17.831], [9.132, 7.834, 21.566], [6.066, 9.929, 18.227], [8.699, 9.121, 16.298], [10.11, 9.544, 19.838], [1.485, 9.579, 23.582], [4.847, 7.585, 15.372], [9.721, 0.091, 17.529], [2.477, 0.787, 14.76], [1.191, 7.412, 14.482], [2.141, 4.133, 14.549], [4.056, 6.135, 15.842], [8.304, 3.44, 14.647], [5.256, 2.616, 20.012], [2.177, 8.88, 16.139], [0.504, 4.421, 14.105], [3.946, 8.939, 15.977], [1.473, 7.555, 11.754], [10.092, 7.996, 17.537], [2.111, 0.448, 18.523], [8.166, 3.046, 18.573], [0.498, 1.178, 14.726], [6.489, 2.385, 18.732], [2.774, 3.574, 13.045], [2.516, 5.767, 15.152], [8.471, 0.204, 14.579]]}, "run_times": ["melt and quench of 2 cells with the learned potential PET-MAD, 64 runs (162 atoms): 2,296 to 6,358 s each on 4 vCPUs (AMD EPYC, Intel Xeon).", "r²SCAN relaxation, 126 runs (162 atoms): 115 to 1,462 s each on 16 vCPUs (AMD EPYC, Intel Xeon).", "HSE06 single point, 4 runs (162 atoms): 617 to 666 s each on 16 vCPUs (AMD EPYC)."]}